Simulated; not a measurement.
{"series": "A metal's adatom takes a ligand from the terrace and desorbs (the metal and its face: Ru on Ru(0001); the element that it takes: F; its other ligands, which are O atoms: 1; the atoms of that element on the cell's terrace: 4)", "what_changes": "the atoms of that element that it already has", "about": "These values are gathered from the members' own records, and the series may have further members that aren't given here. A pair of members is compared in the methods that have both. The methods disagree on it if two put it in opposite orders, each by more than any stated margin, and it's otherwise too close to tell if one is within that margin. Signs are counted likewise. A percentage is null where the mean size is within the margin. Agreement between methods doesn't show that they're right.", "quantities": [{"quantity": "the reaction energy of the ligand's uptake, to the lowest adsorbed product found, in eV", "methods_and_checks": ["Plane-wave PAW DFT on slabs in the DFT code, with no zero-point terms. A learned potential proposed the structures, r²SCAN+rVV10 converged them, and any other method is a single point on those. This sort of step hasn't been checked against measurements. In a related check of 14 measured bonds of H, O, Cl and I atoms to metals, r²SCAN+rVV10 overbound by a mean 12% (28% in the four with a halogen), where RPBE erred by 5%. RPBE has no dispersion term, so can put a state that dispersion binds, as it does a large adsorbed molecule, far too high. The methods' agreement is therefore also counted without it."], "members": [{"member": "0", "note": "Its own record lists a doubt.", "r²SCAN+rVV10": -0.57, "rev-vdW-DF2": -0.57, "RPBE": -0.58}, {"member": "2", "note": "Its own record lists a doubt.", "r²SCAN+rVV10": 0.12, "rev-vdW-DF2": 0.25, "RPBE": 0.4}], "agreement": {"margin": 0.03, "all methods but RPBE": {"on_each_member's_sign": {"agree": 2, "disagree": 0}, "on_each_pair's_order": {"agree": 1, "disagree": 0}}, "all methods": {"on_each_member's_sign": {"agree": 2, "disagree": 0}, "on_each_pair's_order": {"agree": 1, "disagree": 0}}, "rev-vdW-DF2 against r²SCAN+rVV10": {"on_each_member's_sign": {"agree": 2, "disagree": 0}, "on_each_pair's_order": {"agree": 1, "disagree": 0}, "mean_difference": 0.065, "mean_absolute_difference_as_percent_of_the_mean_size": 18.8, "mean_absolute_difference_in_changes_between_members_as_percent_of_their_mean_size": 18.8}, "RPBE against r²SCAN+rVV10": {"on_each_member's_sign": {"agree": 2, "disagree": 0}, "on_each_pair's_order": {"agree": 1, "disagree": 0}, "mean_difference": 0.135, "mean_absolute_difference_as_percent_of_the_mean_size": 42.0, "mean_absolute_difference_in_changes_between_members_as_percent_of_their_mean_size": 42.0}}}, {"quantity": "the desorption energy of the lowest adsorbed product found, in eV", "methods_and_checks": ["Plane-wave PAW DFT on slabs in the DFT code, with no zero-point terms. A learned potential proposed the structures, r²SCAN+rVV10 converged them, and any other method is a single point on those. This sort of step hasn't been checked against measurements. In a related check of 14 measured bonds of H, O, Cl and I atoms to metals, r²SCAN+rVV10 overbound by a mean 12% (28% in the four with a halogen), where RPBE erred by 5%. RPBE has no dispersion term, so can put a state that dispersion binds, as it does a large adsorbed molecule, far too high. The methods' agreement is therefore also counted without it."], "members": [{"member": "0", "note": "Its own record lists a doubt.", "r²SCAN+rVV10": 5.2, "rev-vdW-DF2": 5.11, "RPBE": 3.76}, {"member": "2", "note": "Its own record lists a doubt.", "r²SCAN+rVV10": 4.92, "rev-vdW-DF2": 4.31, "RPBE": 2.52}], "agreement": {"margin": 0.03, "all methods but RPBE": {"on_each_member's_sign": {"agree": 2, "disagree": 0}, "on_each_pair's_order": {"agree": 1, "disagree": 0}}, "all methods": {"on_each_member's_sign": {"agree": 2, "disagree": 0}, "on_each_pair's_order": {"agree": 1, "disagree": 0}}, "rev-vdW-DF2 against r²SCAN+rVV10": {"on_each_member's_sign": {"agree": 2, "disagree": 0}, "on_each_pair's_order": {"agree": 1, "disagree": 0}, "mean_difference": -0.35, "mean_absolute_difference_as_percent_of_the_mean_size": 6.9, "mean_absolute_difference_in_changes_between_members_as_percent_of_their_mean_size": 185.7}, "RPBE against r²SCAN+rVV10": {"on_each_member's_sign": {"agree": 2, "disagree": 0}, "on_each_pair's_order": {"agree": 1, "disagree": 0}, "mean_difference": -1.92, "mean_absolute_difference_as_percent_of_the_mean_size": 37.9, "mean_absolute_difference_in_changes_between_members_as_percent_of_their_mean_size": 342.9}}}, {"quantity": "the reaction energy, to the product in the gas, in eV", "methods_and_checks": ["Plane-wave PAW DFT on slabs in the DFT code, with no zero-point terms. A learned potential proposed the structures, r²SCAN+rVV10 converged them, and any other method is a single point on those. This sort of step hasn't been checked against measurements. In a related check of 14 measured bonds of H, O, Cl and I atoms to metals, r²SCAN+rVV10 overbound by a mean 12% (28% in the four with a halogen), where RPBE erred by 5%. RPBE has no dispersion term, so can put a state that dispersion binds, as it does a large adsorbed molecule, far too high. The methods' agreement is therefore also counted without it."], "members": [{"member": "0", "note": "Its own record lists a doubt.", "r²SCAN+rVV10": 4.63, "rev-vdW-DF2": 4.53, "RPBE": 3.17}, {"member": "2", "note": "Its own record lists a doubt.", "r²SCAN+rVV10": 5.04, "rev-vdW-DF2": 4.55, "RPBE": 2.92}], "agreement": {"margin": 0.03, "all methods but RPBE": {"on_each_member's_sign": {"agree": 2, "disagree": 0}, "on_each_pair's_order": {"agree": 0, "disagree": 0, "too_close_to_tell": 1}}, "all methods": {"on_each_member's_sign": {"agree": 2, "disagree": 0}, "on_each_pair's_order": {"agree": 0, "disagree": 1}}, "rev-vdW-DF2 against r²SCAN+rVV10": {"on_each_member's_sign": {"agree": 2, "disagree": 0}, "on_each_pair's_order": {"agree": 0, "disagree": 0, "too_close_to_tell": 1}, "mean_difference": -0.295, "mean_absolute_difference_as_percent_of_the_mean_size": 6.1, "mean_absolute_difference_in_changes_between_members_as_percent_of_their_mean_size": 95.1}, "RPBE against r²SCAN+rVV10": {"on_each_member's_sign": {"agree": 2, "disagree": 0}, "on_each_pair's_order": {"agree": 0, "disagree": 1}, "mean_difference": -1.79, "mean_absolute_difference_as_percent_of_the_mean_size": 37.0, "mean_absolute_difference_in_changes_between_members_as_percent_of_their_mean_size": 161.0}}}]}